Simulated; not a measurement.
{"formula": "KRaYB6O12", "space_group": "R3", "property": "band gap", "method": {"name": "HSE06, without phonons or spin–orbit coupling, but for the values that name the coupling", "program": "dft"}, "notes": ["HSE06's band edges were sought on its k-mesh, at points where the ground state's bands lie at or near their edges, and where its own levels pointed to a narrower gap. So a place that symmetry doesn't fix is usually taken from those bands, and is only rough.", "The change that spin–orbit coupling makes to the gap is from HSE06 made self-consistent with it.", "Coordinates of k are in the reciprocal axes of the conventional cell.", "The remaining notes are on the crystal's structure and ground state.", "Nearly all the compounds of Ra from which the hull is built are copies of like elements' compounds, so a missing competing phase is likelier than usual."], "values": {"band_gap_eV": 6.87, "gap_type": "indirect", "valence_top_at": "near k = (0.51, −0.42, 0.48)", "conduction_bottom_at": "Γ", "least_direct_gap_eV": 6.95, "least_direct_gap_at": "Γ", "band_gap_with_spin_orbit_eV": 6.85, "least_direct_gap_with_spin_orbit_eV": 6.95}, "structure": {"cell": {"a": 7.263, "c": 17.631}, "sites": [["K", "3a", 0, 0, 0.0004], ["Ra", "3a", 0, 0, 0.4252], ["Y", "3a", 0, 0, 0.212], ["B", "9b", 0.049, 0.2156, 0.7993], ["B", "9b", 0.1708, 0.7211, 0.2959], ["O", "9b", 0.0179, 0.7705, 0.2949], ["O", "9b", 0.053, 0.2106, 0.6293], ["O", "9b", 0.0889, 0.4144, 0.8015], ["O", "9b", 0.1715, 0.7137, 0.4648]], "relaxed_in": "r²SCAN", "starting_structure": "a guess, made by putting other elements into another crystal's structure, with its cell estimated from like compounds, by learned potentials and a fit to DFT's volumes"}, "ground_state": {"method": "r²SCAN", "program": "dft", "energy_above_hull_meV_per_atom": 9, "band_gap_eV": 5.76, "band_gap_with_spin_orbit_eV": 5.75, "magnetic_order": "none"}, "notes_on_the_results": {"on_the_method": {"known_error": "In our tests on 19 crystals other than halides to which it gave over 6 eV, HSE06 missed the measured gap, mostly an edge of absorption, by 0.65 eV on average, and was usually too narrow."}}, "run_times": {"this_property": ["HSE06 single point with band energies, 2 runs (21 atoms): 27 s (16 k-points, bands at 1 k-point) and 55 s (3×3×3 k-mesh, bands at 4 k-points) on 16 vCPUs (Intel Xeon).", "HSE06+SOC single point with band energies (21 atoms, 16 k-points, bands at 1 k-point): 4.6 min on 32 vCPUs (Intel Xeon).", "Together these used 2.8 vCPU-hours."]}}